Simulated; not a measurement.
{"material": "amorphous SiO₂/largely crystalline HfO₂ with an oxide layer of 75% Zr and 25% Ti", "family": "dipole layers between amorphous silica and largely crystalline hafnia", "design": {"dopant": "Zr", "codopant": "Ti", "share": 25}, "added_cations_1e14_per_cm2": {"Ti": 1.81, "Zr": 5.44}, "method": "Learned potentials made this structure. NEP89 quenched the two films, and PET-MAD relaxed them, and then, with every mass set to 25 u, melted the middle of the stack at 5000 K, held it at 3200 K for 4.5 ps, cooled it to 1400 K in 9 ps and then to 100 K, and relaxed it. r²SCAN at 500 eV (PAW, Γ point, dipole correction) then relaxed it for up to 12 steps, towards 0.12 eV/Å. Atoms tagged 0 stayed where the potentials put them, and those tagged 2 moved as one body. The undoped stacks' and crystalline oxides' values were calculated beforehand in the DFT code, with the same PAW files. A threshold shift is the vacuum step of a blank, which is the same stack with a layer of HfO₂, less this stack's.", "check_against_measurements": "This method missed its check: for six elements, differences between mean shifts were 0.32 V off, where 0.25 was allowed and predicting no change gives 0.44. That supports a large change's direction, and not its size. The other quantities are unchecked. Measured with Ti alone, in other stacks: about +0.25 V for 1 nm of its oxide (Maeng et al., Applied Physics Letters 96, 082905, 2010). No measured shift was compared for Zr.", "limits": "There is no silicon channel, gate metal or fixed charge, and the layer was put at the interface by hand. The potentials have no explicit long-range electrostatics. PET-MAD's energies favour large dipoles more than r²SCAN's do, so it probably exaggerates differences between layers. The slab's free faces can set its gap. The melt's height is fixed by an assumed volume for each oxide, which the added thickness mostly repeats.", "note": "This is one small glass. Its step scatters from glass to glass by 0.6 to 1.2 V, depending on the layer, so only the mean of many is a prediction. A state's shares are as the DFT code divides it among the atoms, and another division would give other shares.", "zero_of_the_shifts": "The blank only adds HfO₂ to HfO₂, which should shift nothing, yet its vacuum step lies 0.26 ± 0.05 V from that of the stack with no layer, for an unknown cause. So the zero of these shifts is unsure by about that much, and those from the blank were mostly more negative than the measured ones. This layer's mean shift is negative from the blank and positive from the stack with no layer, so the calculation doesn't show which way it moves a threshold.", "threshold_shift_of_all_cells_V": {"mean": -0.047, "standard_error": 0.061, "cells": 127, "mean_from_the_stack_with_no_layer": 0.218}, "r2SCAN": {"vacuum_step_hafnia_less_silica_eV": -0.892, "slab_gap_eV": 3.316, "highest_filled_state_shares": {"O": 0.95, "Si": 0.0, "Hf": 0.04, "Ti": 0.0, "Zr": 0.0}, "lowest_empty_state_shares": {"O": 0.22, "Si": 0.01, "Hf": 0.02, "Ti": 0.71, "Zr": 0.04}, "threshold_shift_V": -0.398, "largest_force_left_eV_per_angstrom": 0.118, "dopants": {"Ti": {"effective_coordination_number": 4.4, "oxygen_bond_angstrom": 1.864, "share_of_its_oxygens_on_Si": 0.33, "share_of_its_oxygens_on_Hf": 0.67}, "Zr": {"effective_coordination_number": 4.72, "oxygen_bond_angstrom": 2.03, "share_of_its_oxygens_on_Si": 0.42, "share_of_its_oxygens_on_Hf": 0.5}}, "Si_O_Si_bridges": 41, "oxygens_on_one_Si": 14, "O_O_bonds": 0}, "structure_from_the_learned_potentials": {"cell_angstrom": [10.5, 10.5, 29.0], "elements": "O Si O Si O O O Si Si Si Si O O O O O O O Si O O O O O O O O Si Si O O O Si Si Si Si O O O O O Si O Si Si O O Si O O O Si Si Si O O Si O O O O O O O O O O Si Si O O Si O O O Hf Hf O O O O Hf Hf O O Hf O O O Hf Hf O Hf O O O O O O Hf Hf Hf O Hf Hf O O O O O O O O O Hf Hf Hf O O O O Hf Hf O O O Hf O O Hf O Hf Hf O Hf O O O O Hf O O O O O Ti O O O Zr Zr O O O O O O Zr O Zr Zr Zr Ti O O O O O", "tags": "000111001000100001110011001000101100001100001110000111111100111110111110122111221122221221111121112222111211111111122221222222111121212122122222111111111111111111111111", "positions_angstrom": [[5.39, 8.342, 5.738], [2.246, 3.444, 5.822], [2.34, 6.485, 7.806], [8.637, 5.167, 15.343], [9.19, 5.195, 10.677], [5.458, 2.297, 10.246], [1.194, 2.421, 5.105], [0.856, 8.887, 6.321], [7.812, 4.536, 10.018], [4.861, 2.137, 6.437], [2.404, 6.354, 6.177], [0.125, 1.775, 7.43], [9.61, 9.416, 10.365], [1.341, 10.381, 5.883], [5.27, 7.155, 8.054], [6.27, 3.005, 6.449], [5.158, 4.375, 8.297], [3.435, 3.829, 10.066], [2.179, 1.037, 10.902], [9.92, 8.341, 15.194], [3.773, 2.955, 5.53], [7.704, 4.504, 8.333], [9.098, 0.072, 12.694], [3.47, 8.653, 12.364], [3.962, 6.274, 5.809], [1.108, 8.76, 7.918], [2.422, 8.114, 9.99], [6.443, 4.4, 7.302], [5.823, 9.786, 6.352], [7.312, 9.922, 5.763], [7.45, 0.447, 9.956], [1.628, 7.661, 5.582], [0.672, 8.238, 14.23], [6.861, 1.697, 10.776], [0.986, 2.712, 8.41], [5.941, 8.342, 8.91], [6.418, 5.698, 6.31], [5.719, 9.681, 7.981], [3.339, 10.479, 10.487], [4.649, 8.222, 14.5], [4.353, 1.982, 7.988], [0.433, 1.247, 5.926], [5.031, 0.62, 5.879], [8.786, 10.09, 6.316], [10.214, 9.784, 11.835], [5.085, 8.522, 10.267], [8.562, 5.882, 13.86], [1.553, 7.498, 8.82], [9.752, 8.802, 6.053], [9.444, 0.815, 5.464], [1.853, 4.984, 5.487], [2.975, 4.817, 11.265], [0.188, 5.152, 10.083], [3.59, 8.894, 10.748], [0.226, 8.465, 12.669], [0.992, 0.228, 11.64], [7.516, 10.246, 12.97], [7.83, 2.999, 10.604], [0.121, 3.906, 9.057], [8.699, 10.322, 7.931], [7.519, 8.336, 9.282], [1.574, 6.857, 14.423], [8.94, 6.132, 16.603], [0.352, 6.614, 9.414], [1.612, 1.803, 9.6], [2.088, 3.343, 7.421], [1.348, 4.893, 11.171], [8.356, 9.754, 9.389], [4.577, 3.116, 9.156], [6.803, 5.544, 10.768], [7.135, 10.481, 14.526], [5.295, 6.881, 6.452], [4.052, 10.043, 16.197], [7.714, 0.563, 23.891], [7.386, 9.313, 22.078], [1.736, 5.945, 19.726], [4.173, 1.605, 16.503], [6.08, 1.529, 17.156], [10.155, 0.568, 23.84], [4.857, 9.319, 21.882], [1.084, 6.18, 17.935], [2.111, 6.015, 16.252], [1.023, 4.063, 22.367], [2.463, 4.061, 23.893], [4.904, 7.567, 23.84], [8.86, 5.813, 23.467], [0.796, 0.671, 20.228], [7.714, 4.063, 23.895], [2.136, 2.313, 22.079], [6.01, 2.37, 19.205], [2.067, 9.657, 17.088], [8.828, 8.116, 19.099], [2.216, 3.011, 18.722], [0.197, 9.284, 17.656], [2.464, 0.562, 23.893], [5.351, 6.329, 17.589], [4.153, 1.187, 14.279], [2.632, 9.686, 18.968], [7.386, 2.314, 22.079], [3.608, 5.812, 23.468], [3.609, 9.311, 23.466], [6.273, 4.064, 22.368], [1.024, 4.016, 20.18], [5.102, 5.672, 19.495], [7.257, 9.366, 19.41], [2.136, 9.313, 22.078], [4.458, 3.301, 15.41], [6.111, 7.675, 20.233], [7.025, 7.984, 16.145], [6.125, 4.11, 20.283], [5.48, 3.958, 17.9], [3.531, 7.099, 19.81], [5.407, 9.132, 18.325], [9.523, 1.386, 15.86], [9.672, 1.986, 19.824], [1.022, 0.563, 22.367], [8.86, 2.313, 23.468], [10.155, 4.068, 23.837], [10.109, 2.32, 21.883], [5.825, 6.151, 13.284], [7.714, 7.563, 23.892], [1.024, 7.563, 22.365], [8.859, 9.313, 23.467], [2.464, 7.561, 23.891], [10.108, 9.322, 21.881], [10.107, 5.822, 21.881], [4.198, 8.944, 19.899], [7.967, 2.457, 18.958], [6.097, 0.463, 20.176], [10.479, 9.338, 19.685], [2.136, 5.811, 22.078], [0.498, 2.649, 16.105], [6.273, 7.563, 22.367], [3.335, 4.66, 19.337], [6.273, 0.562, 22.366], [0.258, 2.474, 18.203], [7.386, 5.812, 22.081], [10.155, 7.568, 23.837], [0.934, 7.679, 20.314], [3.609, 2.312, 23.469], [4.858, 2.319, 21.884], [4.904, 4.067, 23.839], [4.904, 0.564, 23.839], [4.857, 5.822, 21.883], [9.904, 4.146, 15.416], [5.448, 4.686, 16.273], [6.682, 0.99, 12.24], [3.364, 4.447, 12.85], [7.901, 9.921, 17.529], [5.139, 8.055, 16.528], [7.441, 6.642, 12.409], [3.994, 5.809, 15.419], [7.141, 4.5, 15.61], [2.11, 3.956, 16.946], [1.709, 9.46, 14.731], [2.814, 1.976, 12.048], [7.298, 8.693, 12.494], [3.591, 9.818, 14.084], [2.116, 1.224, 16.79], [3.959, 6.58, 13.344], [8.901, 8.049, 16.917], [7.717, 0.819, 16.206], [3.221, 2.739, 13.673], [2.869, 7.785, 16.809], [3.641, 6.269, 11.337], [3.927, 1.959, 18.583], [1.693, 2.664, 14.463], [8.847, 0.132, 19.914]]}, "structure_after_r2SCAN": {"cell_angstrom": [10.5, 10.5, 29.0], "elements": "O Si O Si O O O Si Si Si Si O O O O O O O Si O O O O O O O O Si Si O O O Si Si Si Si O O O O O Si O Si Si O O Si O O O Si Si Si O O Si O O O O O O O O O O Si Si O O Si O O O Hf Hf O O O O Hf Hf O O Hf O O O Hf Hf O Hf O O O O O O Hf Hf Hf O Hf Hf O O O O O O O O O Hf Hf Hf O O O O Hf Hf O O O Hf O O Hf O Hf Hf O Hf O O O O Hf O O O O O Ti O O O Zr Zr O O O O O O Zr O Zr Zr Zr Ti O O O O O", "tags": "000111001000100001110011001000101100001100001110000111111100111110111110122111221122221221111121112222111211111111122221222222111121212122122222111111111111111111111111", "positions_angstrom": [[5.39, 8.342, 5.738], [2.246, 3.444, 5.822], [2.34, 6.485, 7.806], [8.337, 5.101, 15.233], [9.15, 5.224, 10.644], [5.431, 2.344, 10.255], [1.194, 2.421, 5.105], [0.856, 8.887, 6.321], [7.783, 4.549, 10.011], [4.861, 2.137, 6.437], [2.404, 6.354, 6.177], [0.125, 1.775, 7.43], [9.589, 9.494, 10.34], [1.341, 10.381, 5.883], [5.27, 7.155, 8.054], [6.27, 3.005, 6.449], [5.158, 4.375, 8.297], [3.368, 3.824, 10.015], [2.149, 1.028, 10.887], [9.595, 8.277, 15.079], [3.773, 2.955, 5.53], [7.704, 4.504, 8.333], [9.069, 0.128, 12.69], [3.371, 8.651, 12.308], [3.962, 6.274, 5.809], [1.108, 8.76, 7.918], [2.434, 8.149, 9.945], [6.443, 4.4, 7.302], [5.823, 9.786, 6.352], [7.312, 9.922, 5.763], [7.394, 0.482, 9.926], [1.628, 7.661, 5.582], [0.396, 8.187, 14.183], [6.834, 1.732, 10.769], [0.986, 2.712, 8.41], [5.941, 8.342, 8.91], [6.418, 5.698, 6.31], [5.719, 9.681, 7.981], [3.342, 10.509, 10.466], [4.375, 8.254, 14.466], [4.353, 1.982, 7.988], [0.433, 1.247, 5.926], [5.031, 0.62, 5.879], [8.786, 10.09, 6.316], [10.161, 9.81, 11.825], [5.082, 8.532, 10.267], [8.361, 5.848, 13.766], [1.553, 7.498, 8.82], [9.752, 8.802, 6.053], [9.444, 0.815, 5.464], [1.853, 4.984, 5.487], [2.905, 4.789, 11.233], [0.154, 5.15, 10.083], [3.582, 8.926, 10.717], [0.059, 8.426, 12.599], [1.013, 0.171, 11.674], [7.479, 10.298, 12.961], [7.819, 3.018, 10.604], [0.121, 3.906, 9.057], [8.699, 10.322, 7.931], [7.514, 8.351, 9.294], [1.276, 6.807, 14.389], [8.697, 6.04, 16.495], [0.362, 6.614, 9.43], [1.563, 1.763, 9.583], [2.088, 3.343, 7.421], [1.278, 4.848, 11.189], [8.32, 9.79, 9.386], [4.551, 3.126, 9.148], [6.744, 5.557, 10.718], [7.038, 10.492, 14.506], [5.295, 6.881, 6.452], [3.708, 10.04, 16.12], [7.307, 0.548, 23.768], [6.979, 9.298, 21.955], [1.349, 5.927, 19.609], [3.896, 1.592, 16.428], [5.768, 1.467, 17.069], [9.748, 0.552, 23.717], [4.45, 9.304, 21.759], [0.754, 6.188, 17.804], [1.869, 6.01, 16.18], [0.616, 4.047, 22.244], [2.056, 4.046, 23.77], [4.497, 7.552, 23.717], [8.453, 5.798, 23.344], [0.428, 0.679, 20.098], [7.307, 4.047, 23.772], [1.73, 2.297, 21.956], [5.679, 2.343, 19.097], [1.73, 9.655, 16.992], [8.476, 8.092, 18.99], [1.883, 2.981, 18.605], [-0.131, 9.222, 17.54], [2.057, 0.546, 23.77], [4.966, 6.293, 17.533], [3.938, 1.165, 14.232], [2.246, 9.672, 18.884], [6.979, 2.299, 21.957], [3.201, 5.797, 23.345], [3.202, 9.296, 23.344], [5.866, 4.049, 22.245], [0.634, 3.983, 20.052], [4.709, 5.68, 19.438], [6.916, 9.353, 19.283], [1.729, 9.298, 21.955], [4.14, 3.301, 15.319], [5.714, 7.649, 20.114], [6.712, 7.844, 16.104], [5.746, 4.094, 20.158], [5.167, 3.89, 17.751], [3.134, 7.105, 19.718], [5.057, 9.14, 18.22], [9.4, 1.174, 15.827], [9.343, 2.006, 19.68], [0.616, 0.548, 22.244], [8.453, 2.298, 23.345], [9.748, 4.053, 23.714], [9.702, 2.305, 21.76], [5.695, 6.298, 13.183], [7.308, 7.547, 23.769], [0.617, 7.548, 22.242], [8.452, 9.297, 23.344], [2.057, 7.546, 23.768], [9.701, 9.307, 21.758], [9.7, 5.806, 21.758], [3.831, 8.942, 19.783], [7.637, 2.408, 18.76], [5.738, 0.44, 20.062], [10.127, 9.329, 19.558], [1.729, 5.796, 21.955], [0.225, 2.596, 15.968], [5.866, 7.548, 22.244], [2.959, 4.655, 19.211], [5.866, 0.547, 22.243], [-0.077, 2.487, 18.059], [6.979, 5.797, 21.958], [9.748, 7.553, 23.715], [0.536, 7.651, 20.195], [3.202, 2.297, 23.346], [4.452, 2.303, 21.761], [4.497, 4.052, 23.717], [4.498, 0.549, 23.716], [4.45, 5.806, 21.76], [9.488, 3.959, 15.269], [5.152, 4.696, 16.191], [6.666, 1.049, 12.233], [3.292, 4.459, 12.818], [7.563, 9.86, 17.39], [4.824, 8.039, 16.471], [7.342, 6.714, 12.329], [3.76, 5.843, 15.318], [6.82, 4.495, 15.473], [1.798, 3.944, 16.832], [1.417, 9.419, 14.685], [2.75, 2.024, 11.982], [7.262, 8.772, 12.426], [3.298, 9.828, 14.024], [1.826, 1.227, 16.752], [3.825, 6.604, 13.269], [8.598, 7.968, 16.818], [7.52, 0.863, 16.192], [3.052, 2.762, 13.656], [2.585, 7.782, 16.753], [3.542, 6.253, 11.265], [3.618, 1.956, 18.504], [1.474, 2.63, 14.351], [8.5, 0.131, 19.752]]}, "run_times": ["melt and quench of 2 cells with the learned potential PET-MAD, 64 runs (168 atoms): 2,771 to 4,837 s each on 4 vCPUs (AMD EPYC, Intel Xeon).", "r²SCAN relaxation, 128 runs (168 atoms): 106 to 725 s each on 16 vCPUs (AMD EPYC, Intel Xeon).", "HSE06 single point, 4 runs (168 atoms): 511 to 561 s each on 16 vCPUs (AMD EPYC)."]}